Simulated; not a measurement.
{"material": "amorphous Al₆₅P₂₄B₁₁ oxide", "nominal_atomic_percent": {"Al": 23.72, "B": 4.01, "O": 63.5, "P": 8.76}, "how_its_cells_were_made": "The learned potential PET-MAD-S 1.6 cooled 6 melts of about 100 atoms (starting temperature 3900 to 4400 K) at 110 to 120 K/ps, with its pressure corrected to DFT's, to 45% of their starting temperature, and then to 300 K in a few ps. VASP, in r²SCAN+rVV10 without spin, then relaxed each glass's atoms and volume at 0 K. Springs kept the hot anions from pairing. So fast a quench leaves more disorder than a real glass has, and the composition may really crystallise or unmix.", "cell": "Number 4 of 6. One cell's values scatter about the glass's.", "atoms_in_the_cell": {"Al": 25, "B": 4, "O": 66, "P": 9}, "structure": {"method": "A learned potential's quench, last relaxed in r²SCAN+rVV10 by our DFT code.", "cubic_cell_side_angstrom": 10.902, "positions_angstrom": {"Al": [[8.64, 9.35, 6.52], [4.05, 3.93, 7.44], [0.01, 4.64, 7.72], [1.95, 6.94, 10.62], [7.66, 3.91, 3.52], [1.66, 0.03, 9.84], [9.08, 7.19, 3.55], [1.62, 4.08, 10.25], [9.63, 7.21, 0.26], [1.75, 3.5, 5.66], [3.51, 4.85, 1.71], [2.64, 6.63, 7.43], [4.64, 9.8, 8.54], [5.71, 10.4, 5.72], [6.59, 7.65, 7.49], [0.63, 6.57, 5.64], [5.72, 8.45, 3.65], [3.28, 5.79, 4.65], [2.92, 0.53, 7.47], [4.56, 6.87, 9.04], [10.65, 5.02, 3.63], [10.43, 10.74, 2.7], [6.81, 0.56, 10.09], [9.32, 4.11, 10.09], [7.04, 5.8, 10.32]], "B": [[2.02, 2.64, 8.1], [3.42, 10.08, 3.84], [8.16, 9.74, 3.86], [9.44, 6.89, 7.15]], "O": [[6.35, 6.53, 8.93], [2.41, 7.01, 5.63], [1.21, 2.8, 0.5], [5.71, 10.2, 9.79], [2.32, 8.2, 0.85], [5.81, 3.55, 7.7], [0.43, 10.76, 4.21], [2.94, 0.39, 4.25], [8.51, 0.07, 10.24], [4.08, 5.66, 7.81], [10.4, 7.62, 6.5], [4.83, 6.75, 4.48], [2.7, 7.28, 9.06], [0.03, 4.2, 9.42], [0.02, 10.37, 9.91], [8.37, 7.7, 7.43], [8.76, 10.46, 2.91], [0.57, 4.72, 5.15], [2.92, 10.21, 8.82], [3.16, 2.3, 7.13], [8.88, 5.17, 3.63], [6.15, 4.31, 10.69], [4.51, 10.76, 7.0], [6.8, 9.3, 6.6], [4.81, 6.01, 1.87], [8.75, 5.69, 10.52], [9.18, 8.57, 10.09], [0.29, 6.69, 10.7], [2.69, 5.11, 3.2], [6.21, 1.84, 0.31], [2.66, 3.67, 8.89], [9.3, 10.07, 8.03], [9.58, 3.03, 0.54], [8.86, 8.79, 4.65], [2.85, 9.46, 2.78], [6.79, 6.94, 0.73], [5.27, 8.45, 1.98], [10.73, 1.38, 1.98], [3.31, 4.37, 5.76], [2.28, 10.71, 0.61], [1.63, 0.15, 6.32], [6.51, 6.33, 6.25], [8.07, 3.57, 8.93], [0.48, 9.52, 1.88], [4.48, 3.36, 1.37], [1.72, 1.43, 8.78], [8.2, 2.41, 4.29], [6.93, 3.5, 2.01], [4.51, 7.36, 10.74], [6.81, 1.43, 8.54], [9.46, 5.54, 7.37], [2.54, 5.28, 0.26], [4.48, 9.53, 4.5], [9.19, 7.51, 1.89], [10.79, 6.77, 4.0], [6.3, 1.17, 5.44], [0.09, 3.83, 2.43], [6.31, 4.68, 4.41], [1.14, 5.85, 7.34], [1.35, 2.13, 4.69], [7.06, 7.1, 3.88], [0.94, 3.17, 7.23], [8.65, 0.34, 5.74], [6.79, 9.8, 4.03], [7.94, 2.63, 6.68], [4.88, 8.19, 7.89]], "P": [[5.35, 7.21, 1.1], [1.52, 0.64, 4.89], [5.94, 3.23, 0.88], [1.94, 9.5, 1.49], [10.84, 2.75, 1.37], [9.46, 9.97, 9.55], [6.24, 6.13, 4.8], [7.09, 2.81, 8.02], [7.78, 1.55, 5.49]]}}, "density": {"method": "The volume that VASP's r²SCAN+rVV10 gave after the learned potential's quench.", "known_error": "It was 4% from the measured density (root mean square) in 45 oxide glasses and dense films.", "g_per_cm3": 2.63}, "thermal_conductivity": {"method": "Calculated by the harmonic theory of Allen and Feldman, in r²SCAN+rVV10 without spin, by our plane-wave PAW DFT code. That relaxed the cell's atoms again at its volume, to 0.003 eV/Å, and found its force constants by perturbation theory, at 500 eV and Γ. They were interpolated to 4×4×4 wavevectors, with the long-ranged forces of the Born charges. A mode's diffusivity sums its couplings to the others by the heat flux, and we gave that sum's delta function a Gaussian's standard deviation of 1.5 meV, which is four spacings of the lower half of the modes. The modes have Bose–Einstein statistics, and the structure is frozen at every temperature. Anharmonicity, the long free paths of sound waves, any electrons' heat and a film's interfaces are left out.", "known_error": "It usually reads low, and it failed its check on films. For about 55 bulk oxide glasses at room temperature, it gave a median 0.8 of the measured value, and 0.65 to 1.1 for eight in ten. About a quarter of those were measured as diffusivities, which we multiplied by our own heat capacities. For 19 oxide and nitride films the median was 0.8 too, but that range was 0.5 to 1.6, and it predicted the changes between one laboratory's films no better than assuming none. In–Zn and In–Ga–Zn oxides read 0.45 to 0.75, and no oxide of Hf or Zr could be checked. Other temperatures are nearly unchecked, and the cold values can be much lower still, as Si₃N₄'s was at 100 K.", "at_300_k_w_per_m_k": 0.951, "along_x_y_and_z_at_300_k_w_per_m_k": [0.983, 0.876, 0.993], "by_temperature_w_per_m_k": {"100 K": 0.442, "150 K": 0.633, "200 K": 0.772, "250 K": 0.875, "300 K": 0.951, "400 K": 1.05, "500 K": 1.11, "600 K": 1.15}}, "dielectric_response": {"method": "Perturbation theory in r²SCAN+rVV10 by our DFT code, on a shifted 2×2×2 mesh, with the ions' part from the harmonic modes at Γ. One soft mode can dominate that part in a cell.", "known_error": "These weren't themselves checked against measurements. In 356 oxide cells both constants were a median 2% above those of a method in VASP, whose static constant erred by about 25% against measured oxides. That one was 1.6 to 1.8 times too high for five of nine films with much La or Zr, and only 0.4 to 0.6 of the four highest measured constants, those of Nb₂O₅, SrTa₂O₆, LaLuO₃ and a bismuth borate.", "electronic_dielectric_constant": 2.42, "static_dielectric_constant": 5.68, "mean_born_charges_e": {"Al": 2.75, "B": 2.16, "O": -1.66, "P": 3.54}}, "run_times": ["r²SCAN+rVV10 relaxation, perturbation theory with a field and Allen–Feldman sums in our DFT code (104 atoms): 404 s on 16 vCPUs (AMD EPYC)."]}